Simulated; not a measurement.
{"formula": "CaTeO3", "space_group": "P2_1", "property": "Pockels effect", "method": {"name": "r²SCAN perturbation theory for χ⁽²⁾, the Raman tensors, the Born charges and the vibrations at Γ, in a clamped cell at 0 K and at low optical frequency", "program": "The DFT code, with our own scripts for combining those by Veithen, Gonze and Ghosez's formula", "known_error": "In our tests on ten bulk crystals with gaps over 1.5 eV in r²SCAN, a main entry was typically 16% from the measured one and 0.6 to 1.3 times it, but three or four times off against films of AlN and GaN, and other entries were rougher."}, "notes": ["r is in Voigt's notation, with x along a, y along b and z normal to both. Symmetry gives the entries that aren't listed, and all change sign in the inverted crystal.", "Each largest value is over all polarisations of the light and directions of the field. The field's sense, which isn't given, is the one that makes r positive, and its parts' signs follow that.", "A field E changes the refractive index n by −n³rE/2.", "The electrons' and the ions' parts are given for the six largest entries only.", "The values leave out spin–orbit coupling.", "The remaining notes are on the crystal's structure and ground state.", "A real form can lie above another if it is made at high pressure or temperature. DFT can also misrank two forms, as r²SCAN puts rutile above anatase, and hcp Co above bcc.", "The gap in r²SCAN is typically 20 to 30% too narrow, by our tests."], "caution": "The crystal's structure or ground state is in some doubt; see the notes after the results.", "values": {"largest_r_pm_per_V": 2.55, "largest_n3r_pm_per_V": 15.7, "largest_n3r_over_the_permittivity_along_the_field_pm_per_V": 1.55, "of_the_largest_r": {"light_polarised": "at θ = 45° from z and φ = 106° from x", "field": "at θ = 59° from z and φ = 115° from x", "electrons_part_pm_per_V": 0.66, "ions_part_pm_per_V": 1.9, "clamped_permittivity_along_the_field": 10.2}, "of_the_largest_n3r_over_the_permittivity": {"light_polarised": "at θ = 46° from z and φ = 107° from x", "field": "at θ = 54° from z and φ = 124° from x", "refractive_index": 1.832, "r_pm_per_V": 2.52, "electrons_part_pm_per_V": 0.64, "ions_part_pm_per_V": 1.88, "clamped_permittivity_along_the_field": 10.0}, "r_pm_per_V": {"r32": -2.03, "r22": -1.84, "r43": -1.27, "r41": 0.81, "r61": -0.63, "r52": 0.39, "r63": 0.38, "r12": 0.03}, "electrons_parts_pm_per_V": {"r32": -0.36, "r22": -0.69, "r43": -0.36, "r41": 0.14, "r61": 0.06, "r52": 0.15}, "ions_parts_pm_per_V": {"r32": -1.67, "r22": -1.14, "r43": -0.91, "r41": 0.66, "r61": -0.68, "r52": 0.25}, "refractive_indices_for_light_polarised": {"at θ = 67° from z and φ = 0° from x": 1.769, "at θ = 23° from z and φ = 180° from x": 1.825, "along b": 1.841}}, "structure": {"cell": {"a": 8.517, "b": 5.684, "c": 11.34, "beta": 110.09}, "sites": [["Ca", "2a", 0.0021, 0, 0.132], ["Ca", "2a", 0.0216, 0.9279, 0.6171], ["Ca", "2a", 0.297, 0.9829, 0.9474], ["Te", "2a", 0.2542, 0.4926, 0.1704], ["Te", "2a", 0.3069, 0.9059, 0.4728], ["Te", "2a", 0.3304, 0.4217, 0.7529], ["O", "2a", 0.0749, 0.395, 0.217], ["O", "2a", 0.1527, 0.2334, 0.7575], ["O", "2a", 0.1531, 0.726, 0.0513], ["O", "2a", 0.1719, 0.1454, 0.4952], ["O", "2a", 0.1821, 0.6733, 0.5157], ["O", "2a", 0.2061, 0.2572, 0.0474], ["O", "2a", 0.2372, 0.6952, 0.7944], ["O", "2a", 0.2397, 0.8764, 0.2997], ["O", "2a", 0.4701, 0.3127, 0.9104]], "relaxed_in": "r²SCAN", "starting_structure": "a calculated one from the Materials Project"}, "ground_state": {"method": "r²SCAN", "program": "dft", "energy_above_hull_meV_per_atom": 16, "magnetic_order": "none"}, "notes_on_the_results": {"notes": ["The electrons' response keeps r²SCAN's own gap, which is about 3.6 eV on its k-mesh, though a mesh can miss the band edges. The cell is clamped, as above its acoustic resonances, so the part that a piezoelectric strain adds is left out.", "The product n³r is largest for about the same light and field as r.", "The remaining notes are on the crystal's structure and ground state.", "The crystal lies 16 meV per atom above another structure of this formula, in space group P4_3."]}, "run_times": {"this_property": ["r²SCAN DFPT Raman tensors and χ⁽²⁾ with their ground state (30 atoms, 12 k-points, 24-point k-mesh for the density and further k-points of its own for the field's response): 4.4 min on 16 vCPUs (Intel Xeon).", "r²SCAN DFPT Γ-point phonons, permittivity and Born charges with their ground state (30 atoms, 24 k-points, further k-points of its own for the field's response): 2.1 min on 16 vCPUs (AMD EPYC).", "Together these used 1.7 vCPU-hours."]}}